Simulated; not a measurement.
{"property": "XPS core-level shifts at a defect", "host": "hafnon, HfSiO₄", "formula": "HfSiO4", "space_group": "I4_1/amd", "defect": "P on a site of Si next to Y on a site of Hf", "symbol": "P_Si–Y_Hf(-2)", "charge": -2, "series": ["Core-level shifts of Y in hafnon, HfSiO₄", "Core-level shifts of P in hafnon, HfSiO₄", "Core-level shifts of the host's atoms around a guest on a site of Si next to Y on a site of Hf in hafnon, HfSiO₄"], "method": "Every value is calculated by DFT, and not measured, in the plane-wave PAW program VASP 6.6.1. The cell has 180 sites, on a lattice from r²SCAN in our DFT code, with one mean-value k-point, a cutoff of 410 eV and the PAW files Hf_sv_GW, O, P_GW, Si_GW and Y_sv. The start is the lowest state of this charge in an earlier search of many sites, shapes and spins, in r²SCAN and HSE06. Its relaxation is in the meta-GGA r²SCAN, as a closed shell. That state's bonds, charges and core levels are used to choose at most three atoms, within 5.5 Å of the defect. On that structure, r²SCAN, the screened hybrid HSE06 and the GGA PBEsol give each one's binding energy as the difference of two total energies (ΔSCF), without and with a whole core hole. Its electron leaves the cell, the valence electrons relax, and the atoms and the other core electrons are held. The hole has no spin, and there is no spin–orbit coupling. Such an energy holds a constant of the PAW file, so only its shift is given, from a reference in the same supercell. Our own code aligns each cell with the perfect one by its far atoms' core levels, and takes out the potential of a charged defect's images, as Kumagai and Oba's point charges (Phys. Rev. B 89, 195205) in the crystal's calculated static permittivity. Bader charges are from critic2, with the smooth valence density summed in the whole density's basins, so they can differ from all-electron ones. The warm-ups start from neutral atoms' density, which in a charged cell draws a harmless warning from VASP's mixer (BRMIX).", "definitions": "A positive shift is to a higher binding energy. It's that between two peaks of one sample, with one Fermi level, in the limit of few defects. A defect that moves the Fermi level also moves all the peaks together, which isn't counted. A charged defect's own potential is counted, with no screening by free carriers or by a nearby defect of the other sign. The initial-state part is from the Kohn–Sham core level in the ground state, and the screening part is the rest, which is negative where the electrons screen the hole better than at the reference. The final state is the one that an SCF with a closed shell reached, and there are no satellites, widths or intensities. Few atoms lie beside a dilute defect, so a shift doesn't show that its peak could be seen. A small v is a vacancy.", "lab_check": "This method missed its lab check, whose mark was a mean miss of 25%. On 36 shifts of a host's atom with one or two known bonds changed, r²SCAN's mean miss was 0.63 eV, or 56% of the measured shifts' mean size (59% in HSE06 and 52% in PBEsol). Of the 34 that were measured at 0.3 eV or more, it gave 33 the right sign and 1 almost no shift, but it gave the smaller shift of Si–H in silicon the wrong sign. All are lines of O, C, Si, Ge or As, so no metal's line was checked, and none was measured at a lone defect in a bulk crystal. They are of the same bond at a surface, at an interface or in a film, where its strain, screening and charge differ. Our shift was too large in 13 of the 14 where our defect was charged (mostly O–H), and too small in 15 of the 22 where it was neutral. On 6 shifts between two forms of a guest, mostly in heavily doped or implanted samples, r²SCAN's mean miss was 2.55 eV (89%), with every sign right. Most of that miss is from two shifts in SiO₂ between forms of opposite charge, which it made about 2.5 times too large.", "known_error": "In our tests in r²SCAN, a cell about twice as large moved 35 shifts at 16 charged defects by a mean 0.02 eV (1.5% of their mean size) and at most 0.08, and 12 shifts at 6 neutral ones by a mean 0.04 eV (6%) and at most 0.15, at a deep defect in silicon. A cutoff of 600 eV with harder PAW files for the light elements moved 20 shifts by a mean 0.01 eV (0.7%). Like atoms' core levels in the perfect cells differ by up to 0.04 eV, and mostly by under 0.01, so a shift of under 0.1 eV means little. Searching 61 defects again, with three times the random moves, found a lower state at 7 of their 183 stable charges (4%).", "notes": ["In our tests on a few gas molecules, the frozen core of this PAW file for P made P 2p shifts about 8% larger than all-electron ΔSCF's in PySCF."], "lines": [{"line": "Y 3d", "atom": "Y1", "which": "the defect's own Y", "neighbours_in_r²SCAN": "8 O at 2.22 to 2.39 Å", "Bader_charge_in_r²SCAN_e": 2.29, "against": "the line of Y_Hf(-1) in the same crystal", "shift_eV": {"r²SCAN": -0.04, "HSE06": -0.03, "PBEsol": -0.05}, "agreement_between_methods": "The three methods agree that it's within 0.1 eV of zero. They span 0.02 eV.", "parts_in_r²SCAN_eV": {"initial_state": 0.0, "screening": -0.04}, "alignment_and_images_included_in_r²SCAN_eV": -0.23, "reference_sites_in_r²SCAN": [{"neighbours": "8 O at 2.22 to 2.38 Å", "Bader_charge_e": 2.29}]}, {"line": "P 2p", "atom": "P2", "which": "the defect's own P", "neighbours_in_r²SCAN": "3 O at 1.57 to 1.59 Å and 1 Si at 2.30 Å", "Bader_charge_in_r²SCAN_e": 2.3, "against": "the line of P_Si(+1) in the same crystal", "shift_eV": {"r²SCAN": -3.16, "HSE06": -3.16, "PBEsol": -2.95}, "agreement_between_methods": "The three methods agree on the sign. They span 0.21 eV, or 7% of their mean size.", "parts_in_r²SCAN_eV": {"initial_state": -2.86, "screening": -0.3}, "alignment_and_images_included_in_r²SCAN_eV": -0.83, "reference_sites_in_r²SCAN": [{"neighbours": "4 O at 1.54 Å", "Bader_charge_e": 3.75}]}, {"line": "O 1s", "atom": "O3", "which": "the O whose bonds the defect changes most, or one of several such, which is on or near a site of its own, 1.5 Å from the nearest part of the defect", "neighbours_in_r²SCAN": "1 P at 1.57 Å, 1 Y at 2.25 Å and 1 Hf at 2.26 Å", "Bader_charge_in_r²SCAN_e": -1.48, "against": "the line of O in the perfect crystal", "shift_eV": {"r²SCAN": -0.53, "HSE06": -0.55, "PBEsol": -0.54}, "agreement_between_methods": "The three methods agree on the sign. They span 0.02 eV, or 4% of their mean size.", "parts_in_r²SCAN_eV": {"initial_state": -0.46, "screening": -0.07}, "alignment_and_images_included_in_r²SCAN_eV": -0.55, "reference_sites_in_r²SCAN": [{"neighbours": "1 Si at 1.62 Å and 2 Hf at 2.12 to 2.26 Å", "Bader_charge_e": -1.48}]}], "structure_in_r²SCAN": {"shape": "One Y lies on an 8-fold site of Hf, with 8 O at 2.22 to 2.39 Å. One P lies between the sites, with 3 O at 1.57 to 1.59 Å and 1 Si at 2.30 Å. A 4-fold site of Si is empty, 3.60 Å from the Y and 1.11 Å from the P. Those two atoms are 3.64 Å apart.", "largest_force_eV_per_Å": 0.02, "triplet_above_the_closed_shell_at_this_structure_and_k_point_eV": 4.38, "nearest_and_most_shifted_atoms": {"columns": "atom, x, y and z (Å from the defect's middle), Bader charge (e), and initial-state shift (eV; Hf 4f, O 1s, P 2p, Si 2p and Y 3d) from its own site in the perfect crystal, or for one of the defect's own atoms from its reference", "rows": ["Y1 -2.209 0.333 -0.833 +2.29 +0.00", "P2 1.139 -0.665 0.177 +2.30 -2.86", "O3 0.010 0.222 -0.456 -1.48 -0.46", "O4 1.096 -0.888 1.730 -1.47 +0.11", "O5 2.340 0.196 -0.401 -1.45 -0.15", "O6 1.071 1.606 1.892 -1.20 -2.29", "O7 -4.392 0.330 -0.446 -1.51 -0.88", "O8 -2.214 2.518 -1.225 -1.51 -0.92", "O9 -2.170 -1.860 -1.232 -1.51 -0.92", "Si10 1.085 -2.757 -0.779 +3.13 -0.52", "O11 -2.225 1.594 1.169 -1.50 -0.85", "O12 -2.201 -0.937 1.169 -1.51 -0.82", "O13 -3.481 0.324 -2.845 -1.51 -0.75", "O14 -0.962 0.355 -2.867 -1.50 -0.70", "O15 1.072 -1.744 -2.125 -1.44 -0.65", "O16 2.331 -3.132 0.270 -1.46 -0.75", "Hf17 1.069 0.447 3.530 +2.72 -1.00", "Hf18 1.063 3.520 2.176 +2.68 -1.19", "O19 1.066 -4.079 -1.876 -1.45 -0.95"]}, "references": {"P_Si(+1)": "One P lies on a 4-fold site of Si, with 4 O at 1.54 Å.", "Y_Hf(-1)": "One Y lies on an 8-fold site of Hf, with 8 O at 2.22 to 2.38 Å."}, "primitive_cell_Å": ["3.2906 3.2906 2.9854", "-3.2906 -3.2906 2.9854", "3.2906 -3.2906 -2.9854"], "supercell_matrix": [[3, 1, 1], [-1, 0, 2], [-2, -3, -2]], "nearest_image_Å": 13.7}, "run_times": ["r²SCAN relaxation in VASP, with core levels and a triplet's single point, 3 runs (180 atoms): 1,445 to 2,095 s each on 16 vCPUs (AMD EPYC).", "r²SCAN relaxation of the perfect cell in VASP, with core levels (180 atoms): 632 s on 16 vCPUs (AMD EPYC).", "r²SCAN single point in VASP, and its Bader charges in critic2, 4 runs (180 atoms): 310 to 406 s each on 16 vCPUs (AMD EPYC, Intel Xeon).", "r²SCAN single points without a core hole and with each, in VASP, from a semilocal warm-up, 4 runs (180 atoms): 942 to 1,527 s each on 16 vCPUs (AMD EPYC, Intel Xeon).", "HSE06 single point without a core hole, in VASP, from a semilocal warm-up, 4 runs (180 atoms): 2,311 to 2,858 s each on 16 vCPUs (AMD EPYC, Intel Xeon).", "HSE06 single point with a core hole, in VASP, from a semilocal warm-up, 6 runs (180 atoms): 1,909 to 3,355 s each on 16 vCPUs (AMD EPYC, Intel Xeon).", "PBEsol single points without a core hole and with each, in VASP, from a semilocal warm-up, 4 runs (180 atoms): 428 to 1,024 s each on 16 vCPUs (AMD EPYC).", "PBEsol single point without a core hole, in VASP, from a semilocal warm-up (180 atoms): 259 s on 16 vCPUs (AMD EPYC)."]}